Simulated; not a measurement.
{"formula": "Sr6Pd5", "space_group": "Immm", "property": "relaxed structure and formation energy", "method": {"name": "r²SCAN", "program": "dft", "known_error": "On alloys and other crystals with few anions or none in our tests, it missed measured formation enthalpies by 0.05 eV per atom and volumes by 1.5% on average. Its competing phases and elements may have used any of our builds. Put on one zero, their energies agreed within 0.13 meV per atom in nine of ten, but about one magnetic run in fifty ended in another state."}, "notes": ["A learned potential took the relaxation's first steps, and DFT finished it. No distortion of lower symmetry was looked for, except any that an order of spins or orbitals brings, so the crystal may be unstable against one.", "The hull is built from a list of measured and predicted phases of these elements, in the same method. Most of those were relaxed by a learned potential and then loosely by DFT, which in a few left the potential's cell as it was.", "In our tests the cohesive energies of 22 transition metals missed by 0.4 eV per atom on average, and a compound carries its elements' errors in proportion.", "The states at the Fermi level are averaged over about 0.1 eV.", "A label such as Sr1 counts that element's sites, in the structure's order.", "Our list of phases has no other structure of this formula, so none was compared."], "values": {"formation_energy_eV_per_atom": -0.511, "energy_above_hull_meV_per_atom": 64, "cohesive_energy_eV_per_atom": 3.35, "band_gap_eV": 0.0, "states_at_fermi_level_per_eV_per_atom": 0.3, "unenhanced_sommerfeld_coefficient_mJ_per_K2_per_mol_of_atoms": 0.71, "density_g_per_cm3": 5.71, "volume_Å3_per_atom": 27.94, "magnetic_order": "none", "dimensions_of_bonding": 3, "is_polar": false, "nearest_neighbours_Å": {"Sr–Pd": 3.18}, "neighbours": {"Sr1": "6 Pd (4 at 3.20 and 2 at 3.24 Å) and 6 Sr (1 at 3.66, 4 at 3.73 and 1 at 3.79 Å)", "Sr2": "7 Pd at 3.18 to 3.23 Å and 6 Sr at 3.67 to 3.76 Å", "Pd1": "8 Sr (4 at 3.20 and 4 at 3.23 Å)", "Pd2": "8 Sr (4 at 3.20 and 4 at 3.21 Å) [cube]", "Pd3": "8 Sr (2 at 3.18, 4 at 3.22 and 2 at 3.24 Å)"}, "shortest_distances_of_other_pairs_Å": {"Pd–Pd": 3.7}, "lowest_mixture_of_other_formulas": [{"formula": "SrPd", "space_group": "Cmcm", "share_of_atoms": 0.545, "formation_energy_eV_per_atom": -0.606, "structure_is_from": "the Materials Project"}, {"formula": "Sr3Pd2", "space_group": "R-3", "share_of_atoms": 0.455, "formation_energy_eV_per_atom": -0.538, "structure_is_by_analogy": true}], "energy_above_that_mixture_meV_per_atom": 64}, "structure": {"cell": {"a": 5.24, "b": 7.458, "c": 15.731}, "sites": [["Sr", "4g", 0, 0.2456, 0], ["Sr", "8l", 0, 0.2521, 0.3316], ["Pd", "2b", 0, 0.5, 0.5], ["Pd", "4i", 0, 0, 0.167], ["Pd", "4j", 0.5, 0, 0.3327]], "relaxed_in": "r²SCAN", "before_relaxation": {"source": "a calculated one from the Alexandria database", "space_group": "Immm", "cell": {"a": 5.284, "b": 7.536, "c": 15.834}, "sites": [["Sr", "4g", 0, 0.2451, 0], ["Sr", "8l", 0, 0.2525, 0.3312], ["Pd", "2b", 0, 0.5, 0.5], ["Pd", "4i", 0, 0, 0.1668], ["Pd", "4j", 0.5, 0, 0.3337]]}}, "notes_on_the_results": {"notes": ["The formation energy is relative to fcc Sr (ferromagnetic in r²SCAN, unlike the real metal; the moments lower that metal by about 8 meV per Sr atom) and fcc Pd (ferromagnetic in r²SCAN, unlike the real metal; the moments lower that metal by about 10 meV per Pd atom).", "No lower state came from starting with parallel spins. The first, coarse run had moments, which died in the relaxation."]}, "run_times": {"relaxation_and_ground_state": ["The learned potential PET-MAD, first guess at the structure, which DFT may not use (11 atoms): 9 s on 4 vCPUs (Intel Xeon).", "r²SCAN single point, 4 runs (11 atoms): from 12 s (120 k-points, light settings) to 27 s (120 k-points, spin-polarised, light settings) on 4 vCPUs (AMD EPYC), summing to 79 s.", "r²SCAN single point (11 atoms, 320 k-points): 9 s on 16 vCPUs (AMD EPYC).", "r²SCAN relaxation, 2 runs (11 atoms, 135 k-points, spin-polarised, 4 steps): 28 to 32 s each on 16 vCPUs (AMD EPYC).", "r²SCAN single point with band energies (11 atoms, 144 k-points, bands at 136 k-points): 15 s on 16 vCPUs (AMD EPYC).", "Together these used 28 vCPU-minutes."]}}